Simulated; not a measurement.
{"formula": "Ag2CuBr3", "space_group": "P3m1", "property": "effective masses", "method": {"name": "r²SCAN+rVV10 without spin–orbit coupling or phonons, as the bare bands' conductivity masses, averaged over each edge's carriers at 300 K", "program": "The DFT code and BoltzTraP2 26.3.1"}, "notes": ["A carrier's mass is the harmonic mean over directions.", "The distance to the next band is the least at one k-point, among the states within 0.1 eV of the edge.", "Spin–orbit coupling splits a degenerate valence top, and can make the holes' density-of-states mass lighter.", "Values are capped at 50 mₑ. A heavier mass is only rough, and the interpolation's noise can make it far too light.", "The remaining notes are on the crystal's structure and ground state.", "r²SCAN binds monovalent Cu in halides too weakly against divalent Cu and the metal, by 0.3 to 0.5 eV for each Cu atom in our tests against measurement. So it makes the real CuCl, CuBr and CuI unstable, and halides with less Cu too stable.", "r²SCAN+rVV10 puts Cu's and Ag's filled d levels too high, so such a compound's gap is typically 1 to 2 eV too narrow, and can close."], "caution": "Some of these results are doubtful; see the notes after them.", "values": {"electron_mass_mₑ": 0.22, "electron_masses_by_direction_mₑ": {"in the ab plane": 0.24, "along c": 0.18}, "electron_density_of_states_mass_mₑ": 0.21, "effective_density_of_conduction_states_at_300_K_per_cm3": 2.4e+18, "conduction_bottom_at": "Γ", "distance_to_the_next_conduction_band_eV": 1.93, "hole_mass_mₑ": 1.9, "hole_masses_by_direction_mₑ": {"in the ab plane": 1.3, "along c": "over 50"}, "hole_density_of_states_mass_mₑ": 3.8, "effective_density_of_valence_states_at_300_K_per_cm3": 1.9e+20, "valence_top_at": "Γ", "distance_to_the_next_valence_band_eV": 0.0}, "structure": {"cell": {"a": 4.088, "c": 10.981}, "sites": [["Ag", "1a", 0, 0, 0], ["Ag", "1b", "1/3", "2/3", 0.3565], ["Cu", "1c", "2/3", "1/3", 0.6616], ["Br", "1a", 0, 0, 0.2378], ["Br", "1b", "1/3", "2/3", 0.5948], ["Br", "1c", "2/3", "1/3", 0.8814]], "relaxed_in": "r²SCAN+rVV10", "starting_structure": "a calculated one from the Alexandria database"}, "ground_state": {"method": "r²SCAN+rVV10", "program": "dft", "energy_above_hull_meV_per_atom": 79, "magnetic_order": "none"}, "notes_on_the_results": {"notes": ["Holes, whose edge lies at Γ: 1.26 mₑ in the ab plane and 70 along c, with a harmonic mean of 1.87. Their density-of-states mass, with all bands and valleys, is 3.81 mₑ. Two bands meet at the edge, to within 5 meV.", "The gap of these bands, 0.66 eV, is well under HSE06's with spin–orbit coupling, 1.95, so a light band's mass is probably too light."], "on_the_method": {"known_error": "These bands' gap is far from HSE06's, which our tests don't cover, and a light band's mass can then be off by a factor of two or more."}}, "run_times": {"this_property": ["r²SCAN+rVV10 single point with band energies, 4 runs (6 atoms, 144 k-points): from 13 s (bands at 38 k-points) to 18 s (bands at 76 k-points) on 4 vCPUs (Intel Xeon), summing to 67 s.", "r²SCAN+rVV10 single point with band energies, 2 runs (6 atoms, 144 k-points, bands at 320 k-points): 11 to 13 s each on 16 vCPUs (Intel Xeon).", "BoltzTraP2, band interpolation and Boltzmann transport (6 atoms, 4 bands, 228 irreducible k-points): 18 s on 4 vCPUs (AMD EPYC).", "Together these used 12 vCPU-minutes."]}}